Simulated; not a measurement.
{"series": "Rh(CF3C(O)CC(CF3)O)* → Rh* + CF3C(O)CC(CF3)O*, on the clean faces of conductors", "what_changes": "the face", "about": "These values are gathered from the members' own records, and the series may have further members that aren't given here. A pair of members is compared in the methods that have both. The methods disagree on it if two put it in opposite orders, each by more than any stated margin, and it's otherwise too close to tell if one is within that margin. Signs are counted likewise. A percentage is null where the mean size is within the margin. Agreement between methods doesn't show that they're right.", "quantities": [{"quantity": "the reaction's energy, in eV", "methods_and_checks": ["Plane-wave PAW DFT. rev-vdW-DF2 made the structures and vibrations, from starts that learned potentials proposed, and r²SCAN+rVV10, optB88-vdW and RPBE are single points on those structures. optB88-vdW is close kin to rev-vdW-DF2, so their agreement shows little, and RPBE has no dispersion, so it binds large fragments too weakly. A star marks what is adsorbed. Each fragment is alone in its cell on a clean face, where a film that grows is crowded and rough. Energies are electronic, with no zero-point energy unless they say so. Against 9 binding energies of H, O and small molecules on Ru, Rh and Ir, derived from measurements, the mean absolute error was 0.33 eV (29% of the mean size) in rev-vdW-DF2, 0.49 (43%) in r²SCAN+rVV10, 0.33 (29%) in optB88-vdW and 0.29 (25%) in RPBE. In rev-vdW-DF2, all of them were too strong. RPBE's error is mostly that of NH₃ and two alkanes, which it binds too weakly or not at all. In rev-vdW-DF2, 7 differences between them of over 0.2 eV (0.61 on average) were 25% off, and 100% had the right sign. So rev-vdW-DF2 missed our pass mark (0.2 eV and 25%, with differences under 50% off and 85% right in sign). Trends between faces are barely tested. No measured case had a halogen, a precursor or a large ligand, or was on Mo or a compound. In all 26 whole reactions that were checked against tabulated enthalpies (of metal halides, carbonyls and RuO₄), all four methods put the way from the gaseous precursor to the film too far uphill, by a mean 1.6 to 1.9 eV a molecule (47% to 57% of the mean size). Their spread doesn't show this error, and how it's shared among the steps is unknown."], "members": [{"member": "Rh(100)", "note": "Rh(CF3C(O)CC(CF3)O)* has a ligand that touches its Rh only by another atom than the usual O, which is 3.32 Å away.", "rev-vdW-DF2": -0.18, "r²SCAN+rVV10": -0.1, "optB88-vdW": -0.19, "RPBE": -0.32}, {"member": "Rh(111)", "rev-vdW-DF2": 0.36, "r²SCAN+rVV10": 0.48, "optB88-vdW": 0.3, "RPBE": 0.0}, {"member": "Rh(211)", "rev-vdW-DF2": 0.29, "r²SCAN+rVV10": 0.06, "optB88-vdW": 0.38, "RPBE": 1.01}], "agreement": {"margin": 0.05, "all methods but RPBE": {"on_each_member's_sign": {"agree": 3, "disagree": 0}, "on_each_pair's_order": {"agree": 2, "disagree": 1}}, "all methods": {"on_each_member's_sign": {"agree": 2, "disagree": 0, "too_close_to_tell": 1}, "on_each_pair's_order": {"agree": 2, "disagree": 1}}, "r²SCAN+rVV10 against rev-vdW-DF2": {"on_each_member's_sign": {"agree": 3, "disagree": 0}, "on_each_pair's_order": {"agree": 3, "disagree": 0}, "mean_difference": -0.01, "mean_absolute_difference_as_percent_of_the_mean_size": 51.8, "mean_absolute_difference_in_changes_between_members_as_percent_of_their_mean_size": 64.8}, "optB88-vdW against rev-vdW-DF2": {"on_each_member's_sign": {"agree": 3, "disagree": 0}, "on_each_pair's_order": {"agree": 2, "disagree": 1}, "mean_difference": 0.00667, "mean_absolute_difference_as_percent_of_the_mean_size": 19.3, "mean_absolute_difference_in_changes_between_members_as_percent_of_their_mean_size": 27.8}, "RPBE against rev-vdW-DF2": {"on_each_member's_sign": {"agree": 2, "disagree": 0, "too_close_to_tell": 1}, "on_each_pair's_order": {"agree": 2, "disagree": 1}, "mean_difference": 0.0733, "mean_absolute_difference_as_percent_of_the_mean_size": 147.0, "mean_absolute_difference_in_changes_between_members_as_percent_of_their_mean_size": 200.0}}}, {"quantity": "the barrier, as the rise from the reactants to the highest of them, the top and the products, in eV", "methods_and_checks": ["Plane-wave PAW DFT. rev-vdW-DF2 made the structures and vibrations, from starts that learned potentials proposed, and r²SCAN+rVV10, optB88-vdW and RPBE are single points on those structures. optB88-vdW is close kin to rev-vdW-DF2, so their agreement shows little, and RPBE has no dispersion, so it binds large fragments too weakly. A star marks what is adsorbed. Each fragment is alone in its cell on a clean face, where a film that grows is crowded and rough. Energies are electronic, with no zero-point energy unless they say so. Against 15 barriers of small molecules on Ru, Rh, Ir and NiAl, derived from measurements (three are those of functionals that match molecular beams, one of them RPBE), the mean absolute error was 0.41 eV (46% of the mean size) in rev-vdW-DF2, 0.50 (55%) in r²SCAN+rVV10, 0.35 (39%) in optB88-vdW and 0.16 (18%) in RPBE. On average rev-vdW-DF2 put the 7 from the gas 0.56 eV (77%) too low, the 5 splittings on the surface 0.29 eV (31%) too low and the 3 recombinations 0.28 eV (22%) too high. In rev-vdW-DF2, 29 differences between them of over 0.2 eV (0.87 on average) were 58% off, and 86% had the right sign. So rev-vdW-DF2 missed our pass mark (0.2 eV and 25%, with differences under 50% off and 85% right in sign). RPBE met it. Trends between faces are barely tested. No measured case had a halogen, a precursor or a large ligand, or was on Mo or a silicide. In all 26 whole reactions that were checked against tabulated enthalpies (of metal halides, carbonyls and RuO₄), all four methods put the way from the gaseous precursor to the film too far uphill, by a mean 1.6 to 1.9 eV a molecule (47% to 57% of the mean size). Their spread doesn't show this error, and how it's shared among the steps is unknown."], "members": [{"member": "Rh(100)", "note": "The Rh–F distance is already 2.54 Å in the minimum before this saddle, as such a bond is stretched in the reactant too. Rh(CF3C(O)CC(CF3)O)* has a ligand that touches its Rh only by another atom than the usual O, which is 3.32 Å away.", "rev-vdW-DF2": 0.71, "r²SCAN+rVV10": 0.8, "optB88-vdW": 0.68, "RPBE": 0.6}, {"member": "Rh(111)", "rev-vdW-DF2": 0.51, "r²SCAN+rVV10": 0.62, "optB88-vdW": 0.43, "RPBE": 0.24}, {"member": "Rh(211)", "rev-vdW-DF2": 0.55, "r²SCAN+rVV10": 0.5, "optB88-vdW": 0.57, "RPBE": 1.01}], "agreement": {"margin": 0.05, "all methods but RPBE": {"on_each_member's_sign": {"agree": 3, "disagree": 0}, "on_each_pair's_order": {"agree": 2, "disagree": 1}}, "all methods": {"on_each_member's_sign": {"agree": 3, "disagree": 0}, "on_each_pair's_order": {"agree": 1, "disagree": 2}}, "r²SCAN+rVV10 against rev-vdW-DF2": {"on_each_member's_sign": {"agree": 3, "disagree": 0}, "on_each_pair's_order": {"agree": 2, "disagree": 0, "too_close_to_tell": 1}, "mean_difference": 0.05, "mean_absolute_difference_as_percent_of_the_mean_size": 14.1, "mean_absolute_difference_in_changes_between_members_as_percent_of_their_mean_size": 80.0}, "optB88-vdW against rev-vdW-DF2": {"on_each_member's_sign": {"agree": 3, "disagree": 0}, "on_each_pair's_order": {"agree": 2, "disagree": 0, "too_close_to_tell": 1}, "mean_difference": -0.03, "mean_absolute_difference_as_percent_of_the_mean_size": 7.3, "mean_absolute_difference_in_changes_between_members_as_percent_of_their_mean_size": 50.0}, "RPBE against rev-vdW-DF2": {"on_each_member's_sign": {"agree": 3, "disagree": 0}, "on_each_pair's_order": {"agree": 1, "disagree": 1, "too_close_to_tell": 1}, "mean_difference": 0.0267, "mean_absolute_difference_as_percent_of_the_mean_size": 47.5, "mean_absolute_difference_in_changes_between_members_as_percent_of_their_mean_size": 365.0}}}]}